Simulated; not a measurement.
{"formula": "MnNi2PdN", "space_group": "P4/mmm", "property": "Bader charges", "method": {"name": "r²SCAN, with Bader's analysis of the density", "program": "our DFT code", "known_error": "In our tests on over 100 crystals, our DFT code's and VASP's mean charges of an element differed by 0.01 e in the median, and by about 0.3 e at most, in perchlorates, where our DFT code's match a calculation with all the electrons."}, "notes": ["A Bader charge is not an oxidation state: in a salt it's usually smaller, and in an alloy it also counts how the atoms share the space.", "Our own script averages the atoms' charges, and gives any maximum of the density on a bond between two like atoms of a non-metal or metalloid to those atoms.", "Electrons between the atoms, as in an electride, count as an atom's unless the density has a maximum there.", "The remaining notes are on the crystal's structure and ground state.", "r²SCAN can give a metal moments that are too large, or that the real one lacks, and can choose the wrong order."], "caution": "The crystal's structure or ground state is in some doubt; see the notes after the results.", "values": {"mean_charges_e": {"Mn": 1.11, "Ni": 0.44, "Pd": -0.61, "N": -1.37}, "mean_basin_volumes_Å3": {"Mn": 9.6, "Ni": 10.4, "Pd": 17.6, "N": 8.3}}, "structure": {"cell": {"a": 3.784, "c": 3.939}, "sites": [["Mn", "1a", 0, 0, 0], ["Ni", "2e", 0, 0.5, 0.5], ["Pd", "1c", 0.5, 0.5, 0], ["N", "1b", 0, 0, 0.5]], "relaxed_in": "r²SCAN", "starting_structure": "a calculated one from the Alexandria database"}, "ground_state": {"method": "r²SCAN", "program": "our DFT code", "energy_above_hull_meV_per_atom": 0, "magnetic_order": "ferromagnetic", "kind_of_order_is_decided_in_this_method": false}, "notes_on_the_results": {"notes": ["The remaining notes are on the crystal's structure and ground state.", "The magnetic order is undecided, since the lowest states are too close to rank with confidence."]}, "run_times": {"this_property": ["Our DFT code, r²SCAN single point with Bader charges (5 atoms, 1,792 k-points, spin-polarised): 51 s on 4 vCPUs (AMD EPYC)."]}}